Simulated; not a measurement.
{"material": "Pmmn CuTe(001) on P4/mmm MnAl(001)", "family": "joints between two conductors", "design": {"substrate": "MnAl", "film": "CuTe", "fit": 1}, "method": "One abrupt interface between two stoichiometric slabs in vacuum, at 0 K, with the film strained to the substrate. Indices are on the axes of each space group's standard setting. Each crystal was relaxed beforehand in r²SCAN+rVV10 in VASP. The learned potential PET-MAD ranked its faces and endings, and with D3 chose the arrangement, and but for magnetic metals and some other magnets set the film's thinning and inner displacements and each slab's far face, which DFT holds as they are. r²SCAN+rVV10 in our DFT code (PAW, 480 eV, dipole correction) relaxed up to 6 Å on each side of the interface, and the same atoms of each slab alone, for up to three pairs of endings. The values are those of the pair with the highest work of separation less the cost of its two cuts, which is the potential's less what the bare slabs gain in DFT.", "check_against_measurements": {"summary": "The works were compared with published values for 30 pairs. The 6 pairs of solid elements, whose values rest on estimated surface energies, were 0.27 J/m² off (root mean square), but the 24 of a metal on a carbide, nitride or boride, mostly measured as liquid drops and then raised by 28% (the median by which the solid metals' calculated surface energies exceed their liquids' measured surface tensions), were 1.3 J/m² too high on average, and their differences hardly beat predicting none (1.15 against 1.26 J/m²). The work functions of 41 faces, nearly all of elements, were 0.31 eV off, and 0.11 eV too low on average. Works between other compounds, and the distance, are unchecked. About a fifth of the library was added after this comparison: most of its magnets, ordered alloys and semimetals, every crystal of over 24 atoms, and those with Pr, Nd or a noble gas.", "properties": {"work of separation": {"bar": "missed, with an error in a change of 1.18 J/m², against a bar of 0.45 and 1.44 for predicting no change", "least_change_taken_as_resolved": "1.45 J/m²"}, "contact potential": {"bar": "missed, with an error in a change of 0.41 eV, against a bar of 0.30 and 0.82 for predicting no change", "least_change_taken_as_resolved": "0.45 eV"}}}, "warnings": ["r²SCAN often makes a magnetic metal's moments too large, as it may MnAl's.", "Nothing tests how far the two crystals would react in time, or whether this interface could be grown. Other faces, endings or oxygen contents can give very different values."], "caution": "Some of these results are doubtful; see the notes after them.", "substrate": {"formula": "MnAl", "space_group": "P4/mmm", "lattice_lengths_A": [2.79, 2.79, 3.52], "face": "(001)", "cells_in_the_ending": 1, "outer_planes_before_relaxing": "Mn, Al at 1.8 Å", "on_the_relaxed_bare_face": "each element's outermost atom lies at a depth of 0.0 Å for Mn and 1.8 Å for Al", "bare_work_function_eV": 3.84}, "film": {"formula": "CuTe", "space_group": "Pmmn", "lattice_lengths_A": [3.195, 3.984, 7.101], "face": "(001)", "cells_in_the_ending": 1, "outer_planes_before_relaxing": "Te, Cu at 1.7 Å, Cu at 2.2 Å", "on_the_relaxed_bare_face": "each element's outermost atom lies at a depth of 0.0 Å for Te and 1.7 Å for Cu", "note": "The lattice lengths are the unstrained crystal's, and the bare levels the strained film's.", "bare_work_function_eV": 4.6}, "fit": "5 cells of CuTe(001) on 8 of MnAl(001), with [010] along [110], in 62.3 Å² and 104 atoms; the film is strained by −1.0% and −1.2% in the plane and +1.0% along its normal", "values": {"work_of_separation_J_per_m2": 1.56, "shortest_distance_across_A": 2.65, "contact_potential_eV": 0.76}, "standard_errors": {}, "definitions": {"work_of_separation_J_per_m2": "The energy to part the interface into two relaxed slabs, with the film still strained.", "shortest_distance_across_A": "The shortest distance between an atom of the substrate and one of the film.", "contact_potential_eV": "The film's work function less the substrate's, on the bare faces that join."}, "search": ["the learned potential PET-MAD, with D3's dispersion, relaxed 32 placings of 2 pairs of endings, and has a work of separation of 2.68 J/m² for this one", "MnAl ends, before relaxing and in one cell of its face, in Mn, Al at 1.8 Å", "CuTe ends, before relaxing and in one cell of its face, in Te, Cu at 1.7 Å, Cu at 2.2 Å", "the potential has no spin, and was given Cr in place of Mn", "in the search, magnetic MnAl kept its bulk's structure throughout"], "other_endings": ["in the same DFT with MnAl ending in Al, Mn at 1.8 Å, which ranks 0.65 J/m² behind: contact potential +0.16 eV and work of separation 0.90 J/m², with a bare work function of 4.43 eV for MnAl and Te–Al nearest across (its joined cell's furthest atom, of Te, moved 0.22 Å)"], "bonding": "shortest distance across 2.65 Å (Te–Mn, the film's atom first); contacts within 1.17 times their covalent radii and 0.7 Å of both atoms' shortest: Te–Mn 28.9 per nm² at 2.65–3.19 Å", "magnetism": ["bulk MnAl is antiferromagnetic, with 3.1 µB on Mn, which came lowest from 6 collinear starts in VASP's r²SCAN before it was relaxed, by 30 meV for each magnetic atom; longer and non-collinear orders weren't tried, and the real crystal's may differ", "in our DFT code's spheres, which differ from VASP's, its magnetic atoms nearest the interface have 3.3 to 3.6 µB on Mn, against 3.8 µB on Mn at the bare face; inside the slab they have 3.1 µB on Mn", "MnAl's cells are counted as magnetic ones, and its slab's moments needn't cancel", "with spins started as in the bulk, the joined cell has 2.2 µB, and its parts 7.4"], "moments_of_the_structures_atoms_bohr_magnetons": [0.02, -3.11, -0.0, 3.06, -0.0, -3.15, -0.0, 3.47, 0.02, -3.12, -0.0, 3.06, -0.0, -3.11, -0.02, 3.51, 0.02, -3.11, -0.0, 3.07, -0.01, -3.17, -0.02, 3.39, 0.02, -3.11, -0.0, 3.06, -0.0, -3.17, -0.02, 3.59, 0.02, -3.11, -0.0, 3.06, -0.0, -3.15, -0.01, 3.48, 0.02, -3.11, -0.0, 3.06, -0.0, -3.18, -0.02, 3.6, 0.02, -3.11, -0.0, 3.07, -0.0, -3.11, -0.01, 3.31, 0.02, -3.12, -0.0, 3.06, -0.0, -3.12, -0.02, 3.53, 0.0, 0.0, 0.0, 0.0, 0.01, 0.01, 0.01, -0.03, 0.0, 0.0, 0.0, 0.0, 0.01, 0.0, 0.02, -0.05, 0.0, 0.0, 0.0, 0.0, 0.01, 0.0, 0.02, -0.05, 0.0, 0.0, 0.0, 0.0, 0.01, 0.01, 0.01, -0.03, 0.0, 0.0, 0.0, -0.0, 0.01, 0.01, 0.0, -0.07], "structure": {"cell_A": [[2.79, 2.79, 0.0], [-11.161, 11.161, 0.0], [0.0, 0.0, 38.4]], "symbols": "Al Mn Al Mn Al Mn Al Mn Al Mn Al Mn Al Mn Al Mn Al Mn Al Mn Al Mn Al Mn Al Mn Al Mn Al Mn Al Mn Al Mn Al Mn Al Mn Al Mn Al Mn Al Mn Al Mn Al Mn Al Mn Al Mn Al Mn Al Mn Al Mn Al Mn Al Mn Al Mn Te Cu Cu Te Te Cu Cu Te Te Cu Cu Te Te Cu Cu Te Te Cu Cu Te Te Cu Cu Te Te Cu Cu Te Te Cu Cu Te Te Cu Cu Te Te Cu Cu Te", "substrate_atoms": 64, "positions_from_the_learned_potential_A": [[-6.98, 9.77, 6.56], [-8.37, 8.37, 8.32], [-6.98, 9.77, 10.08], [-8.37, 8.37, 11.84], [-6.98, 9.77, 13.6], [-8.37, 8.37, 15.36], [-6.98, 9.77, 17.12], [-8.37, 8.37, 18.88], [-9.77, 9.77, 6.56], [-8.37, 11.16, 8.32], [-9.77, 9.77, 10.08], [-8.37, 11.16, 11.84], [-9.77, 9.77, 13.6], [-8.37, 11.16, 15.36], [-9.77, 9.77, 17.12], [-8.37, 11.16, 18.88], [-4.19, 6.98, 6.56], [-5.58, 5.58, 8.32], [-4.19, 6.98, 10.08], [-5.58, 5.58, 11.84], [-4.19, 6.98, 13.6], [-5.58, 5.58, 15.36], [-4.19, 6.98, 17.12], [-5.58, 5.58, 18.88], [-6.98, 6.98, 6.56], [-5.58, 8.37, 8.32], [-6.98, 6.98, 10.08], [-5.58, 8.37, 11.84], [-6.98, 6.98, 13.6], [-5.58, 8.37, 15.36], [-6.98, 6.98, 17.12], [-5.58, 8.37, 18.88], [-1.4, 4.19, 6.56], [-2.79, 2.79, 8.32], [-1.4, 4.19, 10.08], [-2.79, 2.79, 11.84], [-1.4, 4.19, 13.6], [-2.79, 2.79, 15.36], [-1.4, 4.19, 17.12], [-2.79, 2.79, 18.88], [-4.19, 4.19, 6.56], [-2.79, 5.58, 8.32], [-4.19, 4.19, 10.08], [-2.79, 5.58, 11.84], [-4.19, 4.19, 13.6], [-2.79, 5.58, 15.36], [-4.19, 4.19, 17.12], [-2.79, 5.58, 18.88], [1.4, 1.4, 6.56], [0.0, 0.0, 8.32], [1.4, 1.4, 10.08], [0.0, 0.0, 11.84], [1.4, 1.4, 13.6], [0.0, 0.0, 15.36], [1.4, 1.4, 17.12], [0.0, 0.0, 18.88], [1.4, 4.19, 6.56], [0.0, 2.79, 8.32], [1.4, 4.19, 10.08], [0.0, 2.79, 11.84], [1.4, 4.19, 13.6], [0.0, 2.79, 15.36], [1.4, 4.19, 17.12], [0.0, 2.79, 18.88], [-7.53, 10.31, 31.84], [-6.13, 11.71, 30.17], [-6.41, 9.2, 29.63], [-5.01, 10.59, 27.97], [-7.53, 10.32, 24.86], [-8.79, 8.79, 23.2], [-6.35, 9.14, 22.81], [-7.46, 7.47, 21.06], [-9.76, 12.54, 31.84], [-8.36, 13.94, 30.17], [-8.64, 11.43, 29.63], [-7.25, 12.83, 27.97], [-9.75, 12.53, 24.43], [-8.22, 13.79, 22.82], [-8.41, 11.2, 22.51], [-9.84, 9.84, 20.67], [-0.83, 3.61, 31.84], [0.56, 5.01, 30.17], [0.29, 2.5, 29.63], [1.68, 3.9, 27.97], [-0.79, 3.6, 24.72], [-2.35, 2.36, 23.06], [0.19, 2.61, 22.48], [-1.32, 1.32, 20.69], [-3.06, 5.84, 31.84], [-1.67, 7.24, 30.17], [-1.94, 4.74, 29.63], [-0.55, 6.13, 27.97], [-3.05, 5.83, 25.09], [-1.76, 7.34, 23.46], [-2.08, 4.87, 22.81], [-3.71, 3.71, 21.05], [-5.29, 8.08, 31.84], [-3.9, 9.47, 30.17], [-4.18, 6.97, 29.63], [-2.78, 8.36, 27.97], [-5.33, 8.11, 25.07], [-3.84, 9.42, 23.44], [-4.18, 6.97, 23.03], [-4.19, 6.98, 20.54]], "relaxed_positions_A": [[-6.98, 9.77, 6.56], [-8.37, 8.37, 8.32], [-6.98, 9.77, 10.08], [-8.37, 8.37, 11.84], [-6.98, 9.77, 13.6], [-8.37, 8.37, 15.38], [-6.99, 9.78, 17.19], [-8.43, 8.43, 18.98], [-9.77, 9.77, 6.56], [-8.37, 11.16, 8.32], [-9.77, 9.77, 10.08], [-8.37, 11.16, 11.84], [-9.77, 9.77, 13.6], [-8.37, 11.16, 15.36], [-9.77, 9.77, 17.13], [-8.4, 11.19, 18.93], [-4.19, 6.98, 6.56], [-5.58, 5.58, 8.32], [-4.19, 6.98, 10.08], [-5.58, 5.58, 11.84], [-4.19, 6.98, 13.6], [-5.58, 5.58, 15.44], [-4.18, 6.97, 17.16], [-5.58, 5.58, 18.87], [-6.98, 6.98, 6.56], [-5.58, 8.37, 8.32], [-6.98, 6.98, 10.08], [-5.58, 8.37, 11.84], [-6.98, 6.98, 13.6], [-5.59, 8.38, 15.38], [-7.01, 7.0, 17.19], [-5.66, 8.45, 18.99], [-1.4, 4.19, 6.56], [-2.79, 2.79, 8.32], [-1.4, 4.19, 10.08], [-2.79, 2.79, 11.84], [-1.4, 4.19, 13.6], [-2.79, 2.79, 15.38], [-1.38, 4.17, 17.2], [-2.73, 2.73, 18.99], [-4.19, 4.19, 6.56], [-2.79, 5.58, 8.32], [-4.19, 4.19, 10.08], [-2.79, 5.58, 11.84], [-4.19, 4.19, 13.6], [-2.78, 5.57, 15.38], [-4.16, 4.15, 17.2], [-2.71, 5.5, 19.01], [1.4, 1.4, 6.56], [0.0, 0.0, 8.32], [1.4, 1.4, 10.08], [0.0, 0.0, 11.84], [1.4, 1.4, 13.6], [-0.0, 0.0, 15.39], [1.4, 1.4, 17.14], [-0.0, 0.0, 18.86], [1.4, 4.19, 6.56], [0.0, 2.79, 8.32], [1.4, 4.19, 10.08], [0.0, 2.79, 11.84], [1.4, 4.19, 13.6], [-0.01, 2.8, 15.36], [1.4, 4.19, 17.13], [0.03, 2.76, 18.94], [-7.54, 10.32, 32.16], [-6.15, 11.71, 30.49], [-6.42, 9.21, 29.95], [-5.03, 10.6, 28.28], [-7.56, 10.35, 25.09], [-8.83, 8.83, 23.44], [-6.38, 9.17, 23.04], [-7.55, 7.54, 21.4], [-9.77, 12.55, 32.16], [-8.38, 13.95, 30.49], [-8.65, 11.44, 29.95], [-7.26, 12.83, 28.28], [-9.75, 12.53, 24.76], [-8.26, 13.83, 23.11], [-8.47, 11.26, 22.74], [-9.92, 9.92, 20.91], [-0.84, 3.62, 32.16], [0.55, 5.02, 30.49], [0.28, 2.51, 29.95], [1.67, 3.9, 28.28], [-0.77, 3.55, 24.98], [-2.33, 2.33, 23.33], [0.22, 2.57, 22.72], [-1.24, 1.24, 20.95], [-3.07, 5.85, 32.16], [-1.68, 7.25, 30.49], [-1.96, 4.74, 29.95], [-0.56, 6.14, 28.28], [-3.07, 5.86, 25.3], [-1.78, 7.35, 23.67], [-2.07, 4.85, 23.07], [-3.63, 3.62, 21.39], [-5.31, 8.08, 32.16], [-3.91, 9.48, 30.49], [-4.19, 6.98, 29.95], [-2.8, 8.37, 28.28], [-5.32, 8.1, 25.28], [-3.83, 9.4, 23.65], [-4.18, 6.97, 23.18], [-4.2, 6.98, 20.65]], "largest_force_eV_per_A": 0.06}, "notes_on_the_results": {"warnings": ["The MnAl that is made as a ferromagnet has extra Mn (Fang et al., Sci. Rep. 8, 2525), which this crystal lacks.", "The joined cell has rearranged, moving an atom of Te in CuTe by 2.1 Å, and another search could end elsewhere.", "The crystals have begun to react or mix, and the values include that. These atoms have lost at least half of their shortest bonds to their own crystal, and are bonded to the other: 1 Te of CuTe (from Cu to Mn)."]}, "run_times": ["structure search with the learned potential PET-MAD and D3 (104 atoms): 179 s on 16 vCPUs (AMD EPYC).", "r²SCAN+rVV10 relaxation of a slab in our DFT code, 5 runs (40 to 104 atoms): 14 to 1,177 s each on 16 vCPUs (AMD EPYC).", "r²SCAN+rVV10 single point of a slab in our DFT code, 5 runs (40 to 104 atoms): 11 to 460 s each on 16 vCPUs (AMD EPYC)."]}